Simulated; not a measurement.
{"formula": "C10H22Cl4Cu2N2", "space_group": "P2_1/c", "property": "point defect", "of": {"defect": "C vacancy", "site": ["C", "4e", 0.3331, 0.1628, 0.2392]}, "method": {"name": "r²SCAN+rVV10 supercell at one k-point, searched from several starting structures in PBEsol, corrected for its size, and set against HSE06's band edges", "program": "VASP 6.6.1, with our DFT code for the band edges and the permittivity, and pydefect 0.10.1 for the correction"}, "notes": ["Only the nearest neighbours are listed, so longer bonds may be left out.", "The remaining notes are on the crystal's structure and ground state.", "r²SCAN binds monovalent Cu in halides too weakly against divalent Cu and the metal, by 0.3 to 0.5 eV for each Cu atom in our tests against measurement. So it makes the real CuCl, CuBr and CuI unstable, and halides with less Cu too stable.", "r²SCAN+rVV10 puts Cu's and Ag's filled d levels too high, so such a compound's gap is typically 0.6 to 1.1 eV too narrow, and can close."], "caution": "Some of these results are doubtful; see the notes after them.", "values": {"stable_charges": null, "transition_levels": null, "formation_energy_with_fermi_level_at_valence_band_top_eV": null, "formation_energy_with_fermi_level_in_mid_gap_eV": null}, "structure": {"cell": {"a": 8.453, "b": 15.594, "c": 5.835, "beta": 99.29}, "sites": [["N", "4e", 0.1655, 0.1334, 0.2425], ["H", "4e", 0.0245, 0.024, 0.254], ["H", "4e", 0.093, 0.1591, 0.0999], ["H", "4e", 0.1256, 0.1564, 0.3899], ["H", "4e", 0.1682, 0.0175, 0.0641], ["H", "4e", 0.2394, 0.0131, 0.5956], ["H", "4e", 0.249, 0.573, 0.9037], ["H", "4e", 0.3328, 0.2324, 0.2552], ["H", "4e", 0.3619, 0.146, 0.0688], ["H", "4e", 0.4219, 0.1394, 0.6011], ["H", "4e", 0.4322, 0.6446, 0.0819], ["H", "4e", 0.4648, 0.0045, 0.2361], ["Cu", "4e", 0.1879, 0.7334, 0.7388], ["C", "4e", 0.1481, 0.0382, 0.2359], ["C", "4e", 0.2668, 0.504, 0.9239], ["C", "4e", 0.3331, 0.1628, 0.2392], ["C", "4e", 0.4389, 0.0226, 0.4089], ["C", "4e", 0.4486, 0.1202, 0.4304], ["Cl", "4e", 0.0473, 0.168, 0.7154], ["Cl", "4e", 0.2851, 0.6588, 0.4607]], "relaxed_in": "r²SCAN+rVV10", "starting_structure": "a measured one from the Crystallography Open Database"}, "ground_state": {"method": "r²SCAN+rVV10", "program": "our DFT code", "energy_above_hull_meV_per_atom": 69, "magnetic_order": "none"}, "notes_on_the_results": {"notes": ["By its imaginary polar vibration the perfect crystal would distort at 0 K, and these numbers are for the undistorted form.", "Charges from +2 to −4 were calculated, in a supercell of 160 atoms whose images lie 9.5 Å apart. There, at one mean-value k-point, away from Γ, VASP relaxed 23 defect structures with PBEsol, and then, with r²SCAN+rVV10, the best at each charge that the defect held. A relaxation stops, often at its first step in the second functional, once it is predicted to gain under 4 meV more in the first or 8 meV in the second, and that gain is counted. One that runs out of steps may have up to 50 meV left. The size correction (after Kumagai and Oba) uses a static permittivity taken as 4.2 to 4.8 by axis. In our DFT code's perturbation theory with r²SCAN a polar vibration is imaginary, at 37i cm⁻¹, so the crystal has no static permittivity of its own, and that vibration is taken as real and very soft. Of two sites it is on the one that is lowest at a charge of 0, by 0.50 eV in PBEsol. Its other charges were started only there, and on another site its levels may differ. Of the five sites that C has, only three were calculated.", "The band edges are HSE06's, by our DFT code, 4.5 eV apart. Aligned by the mean electrostatic potential, HSE06's valence-band top lies 1.02 eV below r²SCAN+rVV10's, and its conduction-band bottom 0.40 eV above r²SCAN+rVV10's, whose gap is 3.11 eV with the supercell's settings. Unless it is said below, a deep level stays put while those edges move, so its depth changes by that edge's shift.", "The defect's levels aren't settled, since at a charge of +2, 0 and −3 a run didn't finish or didn't settle, and at a charge of −4 the whole cell rearranged.", "The study goes on without counting those runs of the defect, so none of the numbers below is settled. That leaves no calculated state at a charge of +2 and −4, though one there may be stable. It may lie far lower, so any formation energy below may be far too high, and any charge beyond those that were calculated is a guess. As the Fermi level rises through the gap, the defect's charge goes from 0 to −2, then −3. (0/−2) lies 3.67 eV above the valence-band top and 0.85 eV below the conduction-band bottom. It takes more than one electron at once (negative U), and there the charge −1 lies 0.15 eV higher. (−2/−3) lies 4.28 eV above the valence-band top and 0.24 eV below the conduction-band bottom.", "At a charge of 0, one H atom nearby moves 1.5 Å, into the empty site, and then has 1 N at 1.02 Å, while one other H atom moves 1.4 Å, and 4 atoms have between them formed 1 H–N bond of 1.02 Å and 1 C–H bond of 1.10 Å. At a charge of −2, one H atom nearby moves 2.4 Å, into the empty site, and then has 1 H at 0.75 Å, while one other H atom moves 1.2 Å away from the site. At a charge of −3, with one unpaired electron and 63% of the atoms' spin on two Cu, one H atom nearby moves 2.4 Å, into the empty site, and then has 1 H at 0.75 Å, while one other H atom moves 1.2 Å away from the site.", "Formation energy, not settled: 0.02 eV with the Fermi level in mid-gap (0.02 eV at the valence-band top and −1.93 eV at the conduction-band bottom), with a chemical potential, counted from the element at 0 K, of 0.00 eV for C, in equilibrium with elemental C and solid CH₄ from the Materials Project. By these energies the crystal can't form from Cl₂, H₂ and N₂ at 1000 K and 1 bar (−1.20 eV for Cl, −0.71 eV for H and −1.03 eV for N), so, of the growths that its competing phases allow, the one that needs the least of those gases is taken, whether or not it is the best. Where the energy is below zero, the defect would form until it had moved the Fermi level. These energies put the crystal 69 meV per atom above its competing phases of other formulas, so it is taken as level with them, which narrows the chemical potentials' range or fixes them.", "At a charge of −2 the defect can capture a hole from the valence-band top, which frees 3.52 eV. Its luminescence isn't settled, since its levels aren't, so these numbers are only for information. The atoms then rearrange, by 25.9 amu^½ Å in mass-weighted distance, and give 1.57 eV to phonons, so the emission peaks at 1.96 eV. Of that relaxation, 0.21 eV is the correction for the cell's size, mostly for the ions' polarisation beyond it. The motion and its forces are only those within the cell. An atom moves by 1.5 Å or more, so that distance is too long if a like site lies nearer. By the forces that set off that motion, the phonons' mean energy is 20 meV, and so the Huang–Rhys factor is 77. That makes the band 0.42 eV wide at half its height in the cold, and 0.69 eV at 300 K. The two states' parabolas cross 0.61 eV up, which is the classical barrier to capture without light. Any error in HSE06's gap passes into these energies. This capture is at the level (−1/−2), 3.52 eV above the valence-band top and 1.00 eV below the conduction-band bottom. That isn't among the levels above, since the state at a charge of −1 misses being stable by 0.15 eV where it comes nearest. In that state, with one unpaired electron and 63% of the atoms' spin on two Cu, one H atom nearby moves 2.0 Å, into the empty site, and then has 1 N at 1.03 Å, while 2 other H atoms move 1.1 to 1.4 Å, and 4 atoms have between them formed 1 H–N bond of 1.03 Å and 1 C–H bond of 1.09 Å.", "At a charge of +2, 0, −2, −3 and −4 at least one starting structure didn't settle, or rearranged the whole cell, and is left out. It didn't settle on every site, so a lower one may have been missed. That near the conduction-band bottom, and at so high a charge, (−2/−3) may not lie in the gap at all, given the error of the correction for the cell's size.", "These further numbers aren't settled. A state at a charge of −4 isn't counted, since the whole cell rearranged. If it is counted, then by r²SCAN+rVV10's own states, at 0, −1, −2, −3 and −4, (0/−4) lies 0.88 eV below the conduction-band bottom."], "on_the_method": {"known_error": "This sort of defect wasn't checked systematically, but donors' levels deeper than 0.1 eV were 0.4 eV from measured ones on average, and anion vacancies' 0.6 eV; formation energies were 0.5 eV off for Schottky and Frenkel pairs, nearly all in halides, and a like calculation of neutral oxygen vacancies was 0.8 eV off."}}, "run_times": {"this_property": ["Our DFT code, r²SCAN single point, 2 runs (80 atoms): 10 s (12 k-points) and 22 s (56 k-points) on 16 vCPUs (AMD EPYC).", "Our DFT code, r²SCAN single point with band energies, 3 runs (80 atoms): from 14 s (12 k-points, bands at 10 k-points) to 30 s (12 k-points, bands at 46 k-points) on 16 vCPUs, summing to 73 s.", "Our DFT code, HSE06 single point with band energies (80 atoms, 8 k-points, bands at 1 k-point): 2.7 min on 32 vCPUs (Intel Xeon).", "Our DFT code, r²SCAN DFPT Γ-point phonons, permittivity and Born charges with their ground state (80 atoms, 12 k-points, further k-points of its own for the field's response): 5.0 min on 16 vCPUs (Intel Xeon).", "pydefect, finite-size charge corrections, 23 runs: 2 to 4 s each on 4 vCPUs (AMD EPYC), summing to 59 s.", "Its runs, timed or not, include those on the perfect crystal, and any on an element, but not those behind its hull of competing phases."]}}